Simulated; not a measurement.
{"film": "Rh", "face": "Rh(111)", "precursor": "Rh(CH2CHCH2)3", "co_reactants": ["O3"], "about": "A calculated cycle of thermal atomic layer deposition (ALD), in growth on one face of the film itself, so it says nothing of nucleation on another material. Its values are calculated, and use a measurement only where they say so. The precursor and the process may never have been tried, and volatility wasn't calculated. * marks an adsorbed species, (g) a gas and (s) a solid. Formulas show which atoms are joined, and no multiple bonds.", "caveat": "In rev-vdW-DF2's tests of this slab with Cl, CO and an adatom, a finer k-mesh than the energies' moved an energy of adsorption by up to 0.01 eV (0.6%), a wider cell (where the site was the same) by 0.04 eV (2.1%), and more held layers by 0.06 eV (3.0%), where the percentages are of those energies' mean size. The clean slab has no moment in rev-vdW-DF2, but r²SCAN+rVV10 has a magnetic state that is 3 meV an atom lower, which isn't used.", "series": ["Thermal ALD on Rh(111) with O3, in which the metal's precursor changes", "Thermal ALD on Rh(111) from Rh(CH2CHCH2)3, in which the co-reactant changes", "Thermal ALD from Rh(CH2CHCH2)3 and O3, in which the film or its face changes"], "conditions": "Rh(CH2CHCH2)3 at 10 Pa for 2 s, then O3 at 100 Pa for 10 s, each followed by 5 s in vacuum.", "method": {"slab": "The slab was cut from the crystal at rev-vdW-DF2's lattice (a = 3.811 Å), and is 6.6 Å thick, with its lowest 50% of atoms held.", "dft": "Plane-wave PAW DFT in our DFT code. Each adsorbed fragment and each step was calculated alone on a slab about 11 to 14 Å wide. Learned potentials proposed poses and paths, and rev-vdW-DF2 gave the structures and the adsorbates' harmonic vibrations. r²SCAN+rVV10, optB88-vdW and RPBE are single points on those. optB88-vdW is close kin to rev-vdW-DF2, so their agreement shows little. RPBE has no dispersion, and can leave a molecule unbound on those structures, which acts as a false barrier to its landing, so its kinetics means little for bulky precursors.", "network": "The steps were listed by rule: the loss of each ligand, the scissions of small fragments, chosen transfers of H and of ligands, and the ways to volatile products. A step outside that list may be faster. A metal complex or silane that any of our cycles doses is taken only in the pose in which it lands, even where a step makes it on the face. Some have a form that is lower by 0.2 to about 2 eV, so such a step can be far too slow. A larger ligand breaks down only by the one or two routes that a rough search with the learned potential PET-MAD found easiest, and takes H in one order. That choice matters: for one Ru precursor, adding other cycles' carbon fragments cut the growth 7 to 600 times, and the precursor's own deposition thousands of times.", "rates": "Harmonic transition-state theory, on the adsorbates' own modes less a saddle's lowest, with those under 50 cm⁻¹ raised to that, and ideal gases with their full entropy. There's no tunnelling, and equivalent paths count once. Diffusion and a molecule's landing in its adsorbed state are assumed to have no barrier. An atom joins or leaves a solid, with no barrier, as a bare adatom. On a flat face a lone one usually lies well above the solid, so the last ligand may leave more easily at a real step or island. A metal atom can also do so with one of the face's O, as at a kink, and in a further run with one halogen. Either can give etching, which may or may not be real. Where DFT's layers of a compound film's own elements, or of Al or Zn, gather into islands, atoms also pass straight between those and the solids, which can speed etching as well as growth, though a step's values are a lone adatom's. Other atoms first have to leave theirs.", "simulation": "Our own mean-field rate equations, with 15 sites a nm² and nothing fitted to measurements, ran from the clean face for up to 100 cycles. Residues can go on building up for thousands, so even a growth that isn't marked as still changing may later fall, or stop. By-products never return, one with a metal, Si or B but no C or H leaves no faster than its vapour pressure in that functional allows (where it isn't also a reactant, and the calculated solids and 100 Pa of O2 can make it up; RPBE's is often many powers of ten above the others', and can give false etching), and the face keeps its structure. In a cycle, residues stay on top and block the face, and a solid that their chemical potentials favour is only noted. The precursor was also run by itself, on the steps that all its cycles on this face share, and once more with its metal's carbides, nitrides, oxides and phosphides free to grow and one atomic layer of the film within reach. Any carbon of its own can also become graphite, with no barrier, in a third such run, and in no other. In those three its own O, and its N except on a nitride, are crowded as its other fragments are. No other solid has a surface of its own, so the model can miss the growth of an oxide that ends a real window. The cycles ended sooner only where they repeated exactly, or were very slow to integrate. Any others are marked as still changing if their deposit varied by over 5% plus 0.005 atoms a nm² in the last 30, unless they swing. A swing's mean can depend on the time steps. Bare foreign adatoms that are under 1e-20 a site name no solid, unless the face also holds islands of them, or bare carbon chains.", "crowding": "A fragment's binding weakens as in DFT's layers of it, or of one with the same two or more atoms other than H, and steeply beyond the densest, which a small cell can make too sharp for a large ligand. Any other, and NH3, is raised by the layer's spreading pressure times its van der Waals footprint, and if it's volatile by at most its binding. Any attraction in DFT's layers is left out, unless single atoms gather into islands. A gas with a calculated vapour pressure counts as volatile above 1e-4 Pa, a sharp switch that can itself start or stop the growth. Only this cycle's own layers lend their curves, so another cycle on this face may crowd the same fragment differently. A molecule that may lie on top of the layer takes almost no room, so one that evaporates slowly can pile up past a layer. A metal complex's saddle is raised as its reactants are, and any other by the mean of its two sides. There are no hydrogen bonds between unlike species, so NH3 and H2O are hindered too much. In 5678 of our rev-vdW-DF2 calculations of a fragment or a saddle in a layer of another, made after this rule was chosen, the mean rise was 0.52 eV, and 0.80 eV by this rule, whose mean error was 0.50 eV (77% of the rises' mean size). 40% of those layers were of O, CO, Cl or F, and 75% on pure metals. A full layer can jam, since a step's products need their whole size in it, which can give a false lack of growth. Growth can be very sensitive to those sizes: making one residue 7% smaller cut one cycle's a hundredfold, and giving fragments that differ only in H their own sizes, in place of one, moved some onsets by over 200 K, in several functionals alike. The model also assumes that H crowds only H, that bare metal atoms crowd only each other, that a co-reactant's own O, N, halogen, Si, B, Al or Zn species crowd only each other (but for O beside a halide or oxide precursor), and that all the rest crowd each other. In DFT's layers those groups do crowd each other. The assumption stands in for a real layer's defects and for reactions on top of it, so the groups' amounts can add up to more than a real face holds. One further run has a single group. Where a layer was calculated in two cells, and its lone fragment binds more strongly in the wider one than in the narrower, that gain is left out, as is any smaller repulsion."}, "checks_against_measurements": ["This model missed our pass mark against published processes (70% of each outcome right, and temperatures within 50 K, better than guessing their median and 75% in order). So did an earlier version, whose cases guided its changes. It ran at its own doses, on flat faces, and is fitted to no case, but wasn't built blind to any. Growth counted, self-limited or not, at any temperature that the paper tried, unless one foreign solid stayed favoured. The figures are rev-vdW-DF2's. Its new cases are too few for a pass. Of 6 processes that grew the metal, it grew it in 3, but all of those are just old cases with one more dose. In 6 that grew an oxide or a nitride, it grew no metal, but nothing else either. For 7 precursors, its temperatures of decomposition were a mean 219 K from the published ones (42% of the absolute temperature; +162 K with its sign), or 120 K (23%; +40 K) if their carbon can become graphite, against 85 K for guessing their median. Many of the published ones are only upper bounds, and one is disputed. On the old cases, which are no test of the changes, it grew the metal in 19 of the 24 that did (RPBE in 4, and rev-vdW-DF2 in 2 if every adsorbate crowds every other), and wrongly in 3 of the 11 that didn't. It was off by 78 K (16%; +58 K) in 18 lowest reported temperatures of growth, against 47 K for guessing, and by 267 K (50%; +255 K) in 8 of decomposition, or 126 K (24%; +37 K) with graphite, against 86 K. Temperatures outside 50 to 650 °C count as those ends, and without graphite 9 of the 15 precursors didn't decompose below 650 °C. Most of the processes that grew the metal burn the ligands of Ru, Rh or Ir, and none confirms the model's growth from a chloride, or of a silicide or an aluminide.", "Against the tabulated enthalpies of 26 whole reactions of 12 precursors (halides, carbonyls and RuO₄), for each molecule of precursor, the mean absolute error was 1.57 eV (47% of the mean size) in rev-vdW-DF2, 1.59 (47%) in r²SCAN+rVV10, 1.94 (57%) in optB88-vdW and 1.76 (52%) in RPBE. Every one was too far uphill in every method, so the methods' spread doesn't show this error. VASP repeated three of them in all but RPBE, and was a further 0.05 to 0.36 eV uphill (2% to 13% of the error). In rev-vdW-DF2, 93 differences between them of over 0.3 eV (5.1 on average) were 15% off, and 95% had the right sign. So rev-vdW-DF2 missed our pass mark (0.5 eV and 15%). For 3 that burn two precursors' ligands, the mean absolute error was 5.53 eV (8.9% of the mean size) in rev-vdW-DF2, 4.46 (7.1%) in r²SCAN+rVV10, 5.67 (9.1%) in optB88-vdW and 4.88 (7.8%) in RPBE. So rev-vdW-DF2 missed our pass mark (the same).", "Against 15 barriers of small molecules on Ru, Rh, Ir and NiAl, derived from measurements (three are those of functionals that match molecular beams, one of them RPBE), the mean absolute error was 0.41 eV (46% of the mean size) in rev-vdW-DF2, 0.50 (55%) in r²SCAN+rVV10, 0.35 (39%) in optB88-vdW and 0.16 (18%) in RPBE. On average rev-vdW-DF2 put the 7 from the gas 0.56 eV (77%) too low, the 5 splittings on the surface 0.29 eV (31%) too low and the 3 recombinations 0.28 eV (22%) too high. In rev-vdW-DF2, 29 differences between them of over 0.2 eV (0.87 on average) were 58% off, and 86% had the right sign. So rev-vdW-DF2 missed our pass mark (0.2 eV and 25%, with differences under 50% off and 85% right in sign). RPBE met it. Trends between faces are barely tested. No measured case had a halogen, a precursor or a large ligand, or was on Mo or a silicide.", "Against 9 binding energies of H, O and small molecules on Ru, Rh and Ir, derived from measurements, the mean absolute error was 0.33 eV (29% of the mean size) in rev-vdW-DF2, 0.49 (43%) in r²SCAN+rVV10, 0.33 (29%) in optB88-vdW and 0.29 (25%) in RPBE. In rev-vdW-DF2, all of them were too strong. RPBE's error is mostly that of NH₃ and two alkanes, which it binds too weakly or not at all. In rev-vdW-DF2, 7 differences between them of over 0.2 eV (0.61 on average) were 25% off, and 100% had the right sign. So rev-vdW-DF2 missed our pass mark (0.2 eV and 25%, with differences under 50% off and 85% right in sign). Trends between faces are barely tested. No measured case had a halogen, a precursor or a large ligand, or was on Mo or a compound."], "this_network": {"fragments": 60, "steps": {"with a saddle": 117, "with an estimated top": 3, "dropped, since a fragment of theirs falls apart by itself": 1, "left out for want of a value": 1}, "layers": 11, "left_out": ["CH2* + O* → CH* + OH*"]}, "how_steps_are_given": "Each functional's list is the reaction energy and the barrier (electronic, in eV), and log10 of the rate constant per second at 200, 300 and 400 °C. All are for the bare face, and count from reactants that lie apart, so crowding changes them. A rate is the constant times each reactant's coverage, and a landing's is for one site at its dose's pressure. The bonds and the prefactor are rev-vdW-DF2's, and the prefactor goes with the electronic barrier at 300 °C. The lists of fastest steps rank only scissions, chosen transfers and desorption, and not additions or most other reverse steps, which may be faster.", "cycle": {"simulation": "rev-vdW-DF2's at 325 °C", "outcome": "self-limited growth", "its last cycle's balance for each Rh atom, to two figures, without traces but with side reactions, which an endless supply of gas can make huge": "Rh(CH2CHCH2)3(g) + 9.1e+06 O3(g) → Rh(s) + 7.6 CO2(g) + 0.1 C2H2(g) + 1.2 CO(g) + 2.7 H2(g) + 1.4e+07 O2(g) + 4.7 H2O(g)", "route": "One closed route along that cycle's net flows, for one unit of Rh. Others run beside it, so its net reaction needn't be the balance.", "net": {"reaction": "Rh(CH2CHCH2)3(g) + 51/2 O3(g) → Rh(s) + 9 CO2(g) + 51/2 O2(g) + 15/2 H2O(g)", "electronic energy, and free energy at 200, 300 and 400 °C with each gas at 1 bar, in eV": {"rev-vdW-DF2": [-87.9, -98.09, -100.31, -102.48], "r²SCAN+rVV10": [-99.94, -110.12, -112.34, -114.51], "optB88-vdW": [-89.11, -99.29, -101.52, -103.69], "RPBE": [-91.27, -101.45, -103.68, -105.84]}, "agreement": "The functionals agree on the sign at 300 °C, where they differ by up to 12.03 eV, or 12% of its mean size.", "by_other_methods": {"about": "Enthalpy at 298 K, partly from measurement. The gases and the solid's free atoms are in each method, in Gaussians, with rev-vdW-DF2's vibrations. The atoms condense by their elements' measured enthalpies of sublimation (CRC Handbook, 2000), and a compound forms from its elements in rev-vdW-DF2. It has no spin–orbit coupling, whose lowering of a heavy atom would put deposition further downhill. No rate or simulation uses it. Against the tabulated enthalpies of 12 reductions of gaseous halides and oxides by H₂, the mean absolute error was 0.46 eV (20% of the mean size) in ωB97M-V, 0.55 (23%) in ωB97M(2) and 0.35 (15%) in CCSD(T). So ωB97M-V missed our pass mark (0.5 eV and 15%). On the 26 reactions by which the slabs' methods were checked, the mean absolute error was 0.72 eV (21% of the mean size) in ωB97M-V, 0.85 (25%) in ωB97M(2) and 0.32 (9.4%) in CCSD(T). On the 3 that burn ligands, the mean absolute error was 1.68 eV (2.7% of the mean size) in ωB97M-V, 1.68 (2.7%) in ωB97M(2) and 0.32 (2.1%) in CCSD(T) (on the 1 that gave a value). No scored case had Rh or Ir.", "enthalpy_at_25_°C_eV": {"CCSD(T)": -97.61, "ωB97M-V": -105.61, "ωB97M(2)": -104.07}}}, "doses": [{"dose": "Rh(CH2CHCH2)3", "sum": "Rh(CH2CHCH2)3(g) + 6 O* → Rh(s) + 3 CCHC* + 6 H2O(g)", "steps": [{"step": "Rh(CH2CHCH2)3(g) → Rh(CH2CHCH2)3*", "rev-vdW-DF2": [-2.86, 0.0, 3.7, 3.7, 3.7], "r²SCAN+rVV10": [-3.39, 0.0, 3.7, 3.7, 3.7], "optB88-vdW": [-2.84, 0.0, 3.7, 3.7, 3.7], "RPBE": [-0.22, 0.0, 0.7, 0.2, -0.1]}, {"step": "Rh(CH2CHCH2)3* → Rh(CH2CHCH2)2* + CH2CHCH2*", "rev-vdW-DF2": [-0.93, 0.0, 13.0, 13.1, 13.1], "r²SCAN+rVV10": [-1.04, 0.0, 13.0, 13.1, 13.1], "optB88-vdW": [-0.96, 0.02, 13.0, 13.1, 13.1], "RPBE": [-1.23, 0.0, 13.0, 13.1, 13.1], "bonds_at_the_saddle": "Rh–C 2.63 Å", "log10_prefactor": 13.1}, {"step": "Rh(CH2CHCH2)2* → Rh(CH2CHCH2)(CH2CHCH)* + H*", "rev-vdW-DF2": [-0.5, 0.34, 9.9, 10.4, 10.7], "r²SCAN+rVV10": [-0.62, 0.27, 10.7, 11.0, 11.3], "optB88-vdW": [-0.41, 0.45, 8.8, 9.4, 9.9], "RPBE": [-0.34, 0.49, 8.4, 9.1, 9.6], "bonds_at_the_saddle": "C–H 1.39 Å", "log10_prefactor": 13.4}, {"step": "Rh(CH2CHCH2)(CH2CHCH)* → Rh(CH2CHCH2)* + CH2CHCH*", "rev-vdW-DF2": [0.38, 0.4, 9.1, 9.8, 10.4], "r²SCAN+rVV10": [0.45, 0.46, 8.5, 9.4, 10.0], "optB88-vdW": [0.4, 0.43, 8.8, 9.6, 10.2], "RPBE": [0.1, 0.2, 11.3, 11.6, 11.9], "bonds_at_the_saddle": "Rh–C 3.12 Å", "log10_prefactor": 13.4}, {"step": "Rh(CH2CHCH2)* → Rh* + CH2CHCH2*", "rev-vdW-DF2": [0.16, 0.38, 8.5, 9.1, 9.5], "r²SCAN+rVV10": [0.1, 0.34, 9.0, 9.5, 9.8], "optB88-vdW": [0.17, 0.41, 8.1, 8.8, 9.2], "RPBE": [0.56, 0.82, 3.8, 5.2, 6.2], "bonds_at_the_saddle": "Rh–C 2.18 Å", "log10_prefactor": 12.4}, {"step": "CH2CHCH2* → CH2CHCH* + H*", "times": "2", "rev-vdW-DF2": [0.06, 0.53, 8.2, 9.0, 9.5], "r²SCAN+rVV10": [0.0, 0.5, 8.6, 9.3, 9.8], "optB88-vdW": [0.17, 0.66, 6.9, 7.9, 8.6], "RPBE": [0.19, 0.68, 6.7, 7.7, 8.4], "bonds_at_the_saddle": "C–H 1.60 Å", "log10_prefactor": 13.7}, {"step": "CH2CHCH* → CH2CHC* + H*", "times": "3", "rev-vdW-DF2": [-0.22, 0.32, 10.7, 11.1, 11.4], "r²SCAN+rVV10": [-0.28, 0.3, 10.9, 11.3, 11.5], "optB88-vdW": [-0.15, 0.4, 9.9, 10.4, 10.8], "RPBE": [-0.17, 0.38, 10.1, 10.6, 11.0], "bonds_at_the_saddle": "C–H 1.57 Å", "log10_prefactor": 13.9}, {"step": "CH2CHC* → CHCHC* + H*", "times": "3", "rev-vdW-DF2": [0.02, 0.55, 8.4, 9.2, 9.8], "r²SCAN+rVV10": [-0.09, 0.49, 9.1, 9.8, 10.3], "optB88-vdW": [0.13, 0.66, 7.2, 8.2, 9.0], "RPBE": [0.15, 0.68, 7.0, 8.1, 8.9], "bonds_at_the_saddle": "C–H 1.58 Å", "log10_prefactor": 14.1}, {"step": "CHCHC* → CCHC* + H*", "times": "3", "rev-vdW-DF2": [0.23, 0.75, 6.4, 7.6, 8.4], "r²SCAN+rVV10": [0.19, 0.75, 6.4, 7.6, 8.4], "optB88-vdW": [0.32, 0.84, 5.5, 6.8, 7.8], "RPBE": [0.29, 0.81, 5.8, 7.1, 8.0], "bonds_at_the_saddle": "C–H 1.63 Å", "log10_prefactor": 14.2}, {"step": "Rh* → Rh(s)", "reaction_energy_eV": {"rev-vdW-DF2": -1.55, "r²SCAN+rVV10": -1.62, "optB88-vdW": -1.47, "RPBE": -1.36}}, {"step": "H* + O* → OH*", "times": "12", "rev-vdW-DF2": [0.29, 1.29, 0.6, 2.9, 4.5], "r²SCAN+rVV10": [0.29, 1.4, -0.6, 1.9, 3.7], "optB88-vdW": [0.25, 1.3, 0.4, 2.8, 4.4], "RPBE": [0.3, 1.27, 0.8, 3.1, 4.7], "bonds_at_the_saddle": "O–H 1.36 Å", "log10_prefactor": 14.2}, {"step": "2 OH* → H2O* + O*", "times": "6", "rev-vdW-DF2": [-0.26, 0.11, 12.1, 12.2, 12.2], "r²SCAN+rVV10": [-0.11, 0.26, 10.5, 10.9, 11.1], "optB88-vdW": [-0.26, 0.11, 12.1, 12.2, 12.2], "RPBE": [-0.53, 0.0, 13.0, 13.1, 13.1], "bonds_at_the_saddle": "O–H 1.32 Å, H–O 1.14 Å", "log10_prefactor": 13.2}, {"step": "H2O* → H2O(g)", "times": "6", "rev-vdW-DF2": [0.5, 0.5, 10.1, 10.8, 11.3], "r²SCAN+rVV10": [0.64, 0.64, 8.6, 9.6, 10.2], "optB88-vdW": [0.51, 0.51, 10.0, 10.7, 11.2], "RPBE": [0.08, 0.08, 13.0, 13.1, 13.1], "log10_prefactor": 15.2}]}, {"dose": "O3", "sum": "51/2 O3(g) + 3 CCHC* → 9 CO2(g) + 51/2 O2(g) + 3/2 H2O(g) + 6 O*", "steps": [{"step": "O3(g) → O2* + O*", "times": "51/2", "note": "No minimum was found for O3*, whose pieces stand for it.", "rev-vdW-DF2": [-5.22, 0.0, 5.1, 5.0, 5.0], "r²SCAN+rVV10": [-5.83, 0.0, 5.1, 5.0, 5.0], "optB88-vdW": [-5.32, 0.0, 5.1, 5.0, 5.0], "RPBE": [-4.15, 0.0, 5.1, 5.0, 5.0]}, {"step": "CCHC* → CHC* + C*", "times": "3", "rev-vdW-DF2": [-0.02, 1.13, 2.1, 4.2, 5.6], "r²SCAN+rVV10": [-0.18, 1.13, 2.2, 4.2, 5.6], "optB88-vdW": [0.04, 1.13, 2.2, 4.2, 5.6], "RPBE": [0.07, 1.18, 1.6, 3.7, 5.2], "bonds_at_the_saddle": "C–C 2.15 Å", "log10_prefactor": 14.1}, {"step": "CHC* + O* → CHCO*", "times": "3", "rev-vdW-DF2": [-0.22, 1.61, -4.2, -1.2, 0.9], "r²SCAN+rVV10": [-0.03, 1.78, -6.0, -2.7, -0.3], "optB88-vdW": [-0.32, 1.57, -3.7, -0.8, 1.3], "RPBE": [-0.56, 1.57, -3.8, -0.9, 1.2], "bonds_at_the_saddle": "C–O 1.90 Å", "log10_prefactor": 13.0}, {"step": "CHCO* → CO* + CH*", "times": "3", "rev-vdW-DF2": [-1.19, 0.24, 11.0, 11.4, 11.7], "r²SCAN+rVV10": [-1.33, 0.2, 11.4, 11.8, 12.0], "optB88-vdW": [-1.13, 0.32, 10.1, 10.7, 11.0], "RPBE": [-1.11, 0.31, 10.2, 10.8, 11.1], "bonds_at_the_saddle": "C–C 1.59 Å", "log10_prefactor": 13.5}, {"step": "O2* → O2(g)", "times": "51/2", "rev-vdW-DF2": [1.7, 1.7, -1.0, 2.1, 4.2], "r²SCAN+rVV10": [1.71, 1.71, -1.1, 2.0, 4.1], "optB88-vdW": [1.73, 1.73, -1.3, 1.8, 3.9], "RPBE": [0.92, 0.92, 7.3, 8.9, 10.0], "log10_prefactor": 17.0}, {"step": "CH* + O* → HCO*", "times": "3", "rev-vdW-DF2": [0.4, 1.68, -4.6, -1.5, 0.7], "r²SCAN+rVV10": [0.52, 1.84, -6.3, -2.9, -0.4], "optB88-vdW": [0.36, 1.69, -4.6, -1.5, 0.7], "RPBE": [0.28, 1.66, -4.4, -1.3, 0.9], "bonds_at_the_saddle": "C–O 1.81 Å", "log10_prefactor": 13.3}, {"step": "HCO* → CO* + H*", "times": "3", "rev-vdW-DF2": [-1.08, 0.34, 10.3, 10.8, 11.2], "r²SCAN+rVV10": [-1.15, 0.31, 10.7, 11.2, 11.5], "optB88-vdW": [-1.01, 0.39, 9.8, 10.4, 10.9], "RPBE": [-1.15, 0.35, 10.2, 10.8, 11.2], "bonds_at_the_saddle": "C–H 1.19 Å", "log10_prefactor": 13.9}, {"step": "C* + O* → CO*", "times": "3", "rev-vdW-DF2": [-0.96, 1.84, -6.1, -2.7, -0.3], "r²SCAN+rVV10": [-0.79, 2.03, -8.2, -4.4, -1.8], "optB88-vdW": [-1.0, 1.84, -6.1, -2.7, -0.3], "RPBE": [-1.24, 1.8, -5.7, -2.4, 0.0], "bonds_at_the_saddle": "C–O 1.86 Å", "log10_prefactor": 13.5}, {"step": "CO* + O* → CO2*", "times": "9", "rev-vdW-DF2": [0.95, 1.43, -2.1, 0.6, 2.5], "r²SCAN+rVV10": [1.12, 1.54, -3.2, -0.3, 1.7], "optB88-vdW": [0.86, 1.39, -1.6, 1.0, 2.9], "RPBE": [0.38, 1.36, -1.2, 1.3, 3.1], "bonds_at_the_saddle": "O–C 1.78 Å", "log10_prefactor": 13.2}, {"step": "CO2* → CO2(g)", "times": "9", "rev-vdW-DF2": [0.17, 0.17, 12.3, 12.4, 12.5], "r²SCAN+rVV10": [0.27, 0.27, 11.3, 11.6, 11.8], "optB88-vdW": [0.23, 0.23, 11.7, 11.9, 12.1], "RPBE": [-0.11, 0.0, 13.0, 13.1, 13.1], "log10_prefactor": 14.0}, {"step": "H* + O* → OH*", "times": "3/2", "values": "as above"}, {"step": "OH* + H* → H2O*", "times": "3/2", "rev-vdW-DF2": [0.03, 0.95, 4.0, 5.8, 7.0], "r²SCAN+rVV10": [0.17, 1.14, 2.0, 4.1, 5.5], "optB88-vdW": [-0.01, 0.94, 4.1, 5.8, 7.0], "RPBE": [-0.24, 0.77, 5.9, 7.3, 8.3], "bonds_at_the_saddle": "O–H 1.53 Å", "log10_prefactor": 14.1}, {"step": "H2O* → H2O(g)", "times": "3/2", "values": "as above"}]}]}, "competing_reactions": {"fastest_steps_of_each_reactant_and_ligand": {"Rh(CH2CHCH2)3*": [{"step": "Rh(CH2CHCH2)3* → Rh(CH2CHCH2)2* + CH2CHCH2*", "values": "as above"}, {"step": "Rh(CH2CHCH2)3* → Rh(CH2CHCH2)2(CH2CHCH)* + H*", "rev-vdW-DF2": [-0.78, 0.2, 11.9, 12.2, 12.3], "r²SCAN+rVV10": [-0.87, 0.2, 11.9, 12.1, 12.3], "optB88-vdW": [-0.7, 0.23, 11.5, 11.8, 12.0], "RPBE": [-0.73, 0.22, 11.7, 12.0, 12.2], "bonds_at_the_saddle": "C–H 1.56 Å", "log10_prefactor": 13.9}, {"step": "Rh(CH2CHCH2)3* + H* → Rh(CH2CHCH2)2* + CH3CHCH2*", "note": "Its top isn't a converged saddle, but is held where a learned potential's was.", "rev-vdW-DF2": [-0.54, 0.28, 11.2, 11.8, 12.2], "r²SCAN+rVV10": [-0.57, 0.31, 10.8, 11.5, 12.0], "optB88-vdW": [-0.65, 0.24, 11.6, 12.2, 12.6], "RPBE": [-1.05, 0.05, 13.0, 13.1, 13.1], "log10_prefactor": 14.3}, {"step": "Rh(CH2CHCH2)3* → Rh(CH2CHCH2)3(g)", "rev-vdW-DF2": [2.86, 2.86, -12.1, -6.6, -2.8], "r²SCAN+rVV10": [3.39, 3.39, -17.6, -11.2, -6.8], "optB88-vdW": [2.84, 2.84, -11.9, -6.5, -2.7], "RPBE": [0.22, 0.22, 13.0, 13.1, 13.1], "log10_prefactor": 18.5}], "CH2CHCH2*": [{"step": "CH2CHCH2* → CH2CHCH* + H*", "values": "as above"}, {"step": "CH2CHCH2* + O* → CH2CHCH* + OH*", "rev-vdW-DF2": [0.35, 1.48, -1.2, 1.3, 3.0], "r²SCAN+rVV10": [0.28, 1.54, -1.8, 0.8, 2.6], "optB88-vdW": [0.43, 1.61, -2.6, 0.1, 2.0], "RPBE": [0.49, 1.65, -3.0, -0.2, 1.7], "bonds_at_the_saddle": "C–H 1.45 Å, H–O 1.30 Å", "log10_prefactor": 14.3}]}, "the_precursor_alone": {"about": "One dose and purge of the precursor on the clean face at 400 °C, in rev-vdW-DF2's simulation.", "gases_given_off_less_taken_up_per_nm2": {"H2(g)": 9.4, "C2H2(g)": 1.9, "Rh(CH2CHCH2)3(g)": -1.7}, "left_on_each_nm2": {"CCHC*": 3.6, "C2*": 0.53, "C*": 0.11}, "one_of_its_routes": "Rh(CH2CHCH2)3(g) → Rh(s) + 3 CCHC* + 6 H2(g)", "steps": [{"step": "Rh(CH2CHCH2)3(g) → Rh(CH2CHCH2)3*", "values": "as above"}, {"step": "Rh(CH2CHCH2)3* → Rh(CH2CHCH2)2* + CH2CHCH2*", "values": "as above"}, {"step": "Rh(CH2CHCH2)2* → Rh(CH2CHCH2)(CH2CHCH)* + H*", "values": "as above"}, {"step": "Rh(CH2CHCH2)(CH2CHCH)* → Rh(CH2CHCH2)* + CH2CHCH*", "values": "as above"}, {"step": "Rh(CH2CHCH2)* → Rh* + CH2CHCH2*", "values": "as above"}, {"step": "CH2CHCH2* → CH2CHCH* + H*", "times": "2", "values": "as above"}, {"step": "CH2CHCH* → CH2CHC* + H*", "times": "3", "values": "as above"}, {"step": "CH2CHC* → CHCHC* + H*", "times": "3", "values": "as above"}, {"step": "CHCHC* → CCHC* + H*", "times": "3", "values": "as above"}, {"step": "2 H* → H2*, with no saddle by assumption", "times": "6", "note": "Many starts of H2* fell apart as they relaxed on the learned potential PET-MAD, so the simulation lets it split and rejoin with no saddle, beside any path that has one. DFT didn't test that.", "reaction_energy_eV": {"rev-vdW-DF2": 0.57, "r²SCAN+rVV10": 0.62, "optB88-vdW": 0.53, "RPBE": 0.53}}, {"step": "H2* → H2(g)", "times": "6", "rev-vdW-DF2": [0.47, 0.47, 9.4, 10.2, 10.7], "r²SCAN+rVV10": [0.65, 0.65, 7.4, 8.6, 9.3], "optB88-vdW": [0.39, 0.39, 10.3, 10.9, 11.3], "RPBE": [0.22, 0.22, 12.0, 12.3, 12.6], "log10_prefactor": 14.3}, {"step": "Rh* → Rh(s)", "values": "as above"}]}, "by_thermodynamics": {"about": "Each reactant's most favourable overall reaction by itself or with the film, whatever its rate, among the calculated solids and this network's gases, by rev-vdW-DF2's free energy at 300 °C.", "Rh(CH2CHCH2)3": {"reaction": "Rh(CH2CHCH2)3(g) → Rh(s) + 21/4 C(s) + 15/4 CH4(g)", "electronic energy, and free energy at 200, 300 and 400 °C with each gas at 1 bar, in eV": {"rev-vdW-DF2": [-5.27, -6.95, -7.27, -7.58], "r²SCAN+rVV10": [-5.4, -7.09, -7.41, -7.71], "optB88-vdW": [-5.31, -6.99, -7.31, -7.62], "RPBE": [-4.77, -6.46, -6.78, -7.08]}, "agreement": "The functionals agree on the sign at 300 °C, where they differ by up to 0.63 eV, or 9% of its mean size."}, "O3": {"reaction": "3/2 Rh(s) + O3(g) → 3/2 RhO2(s)", "electronic energy, and free energy at 200, 300 and 400 °C with each gas at 1 bar, in eV": {"rev-vdW-DF2": [-5.55, -4.43, -4.21, -3.99], "r²SCAN+rVV10": [-6.35, -5.22, -5.01, -4.79], "optB88-vdW": [-5.94, -4.82, -4.6, -4.38], "RPBE": [-4.22, -3.1, -2.88, -2.67]}, "agreement": "The functionals agree on the sign at 300 °C, where they differ by up to 2.13 eV, or 51% of its mean size."}}, "decomposition_in_the_gas": {"method": "Single points in Gaussian bases in our DFT code, on PBE0-D3(BJ) structures, for the single steps that a search with the learned potential OrbMol-v2 found likeliest. Saddles have transition-state theory's rates, and bonds that break without one a ceiling, from rejoining at every collision. The rates are for 10 Pa of the vapour in 100 Pa of N2, and are forward ones alone, so less is lost where the products rejoin. Surfaces, chains and routes of several steps aren't counted, and can be far faster. Against 5 measured rates of silanes' and aluminium alkyls' eliminations at high pressure, the rates were off by a mean factor of 18.1 in ωB97M-V, 19.8 in PBE0-D3(BJ) and 86.0 in r²SCAN-D4. As free-energy barriers, in ωB97M-V, 8 differences between them of over 0.2 eV (0.68 on average) were 29% off, and 100% had the right sign. So ωB97M-V missed our pass mark (tenfold, with differences under 50% off and 85% right in sign). No transition metal's rate was checked, nor the slowing at low pressure. These rates aren't in the simulation.", "Rh(CH2CHCH2)3": {"fastest_at_400_°C": "Rh(CH2CHCH2)3 → Rh(CH2CHCH2)2 + CH2CHCH2", "doubts": ["Some of these results are doubtful; see the notes after them."], "log10 of a ceiling on the calculated channels' forward rate per second at 200, 300 and 400 °C": {"ωB97M-V": [-1.8, 1.6, 3.9], "PBE0-D3(BJ)": [-2.3, 1.6, 4.2], "r²SCAN-D4": [-3.0, 1.0, 3.7], "ωB97M(2)": [-7.4, -2.7, 0.6], "CCSD(T)": [-5.3, -1.0, 2.1]}, "notes_on_the_results": {"doubts": ["The total lacks Rh(CH2CHCH2)3 → RhH(CH2CHCH2)2 + CH2CCH2, which has no rate but may be faster.", "ωB97M-V's energy of Rh(CH2CHCH2)3 → Rh(CH2CHCH2)2 + CH2CHCH2 is 34 kJ/mol below CCSD(T)'s 261 (both electronic), so the main value is unsure.", "The energy of Rh(CH2CHCH2)3 → Rh(CH2CHCH2)2 + CH2CHCH2 by ωB97M(2) lies 51 kJ/mol outside the other functionals' 221 to 227 (all electronic). Either side may be wrong."]}}, "O3": {"fastest_at_400_°C": "O3 → O2 + O", "log10 of a ceiling on the calculated channels' forward rate per second at 200, 300 and 400 °C": {"ωB97M-V": [0.5, 1.8, 2.7], "PBE0-D3(BJ)": [0.5, 1.8, 2.7], "r²SCAN-D4": [-1.4, 0.2, 1.4], "ωB97M(2)": [0.3, 1.6, 2.5], "CCSD(T)": [-1.6, 0.1, 1.3]}}}}, "simulated_growth": {"about": "Simulated every 25 °C. Growth is the metal's atoms a nm² in the last cycle, and counts from 0.15. It's unlimited, as in chemical vapour deposition, if it's over 30 or if a dose of the precursor by itself still deposits over a quarter as much after 200 to 1,900 s of it, on the shared steps, which lack any traps or routes that this cycle's add. That deposit may then still be changing, by tenfold or more. What one reactant deposits otherwise is named at about that share, and etching is a net loss of the metal. Such rates assume an endless supply of gas. Self-limited growth needn't be saturated, since the cycle may clear the residues that stop a reactant by itself. A window is where growth is self-limited, the metal's share of the deposit is within 9 at.% of the film's, the precursor doesn't go on depositing with its residues, and no foreign solid is named. One is named only if it's favoured at the end of every dose (in unlimited growth, of the precursor's), among the elements and the incomplete set of compounds, nearly all binary, that were calculated. The face also has to hold over one atom a nm² of each of its foreign elements, even if only in whole ligands, so a solid may be favoured within a window too. Of several, the one that gains most for each of its atoms is named, though another may be more stable. Where the cycles swing, and no solid passes that test in all of them, one that passes it in over half of them is named. Wherever growth passed those tests as self-limited, up to five cycles were also run with the precursor's dose 100 times as long, and likewise with that of any co-reactant with Al or Zn. The precursor's part of a deposit is its metal, and that co-reactant's is all the rest. Unless that part was then under 4.5 atoms a nm², or under 7.5 times the usual growth, whole runs followed with the dose 10 and 100 times as long, and one that swings gives its mean. A rise from one length to the next is steep if each usual dose's length adds over 0.15 atoms a nm², and over a quarter of the usual growth. Growth doesn't count as self-limited where that part passes 45 atoms a nm² (80 for the precursor on a metal, with a co-reactant of Si or B, or with one of Al or Zn where the precursor alone deposits under 0.15) with or after a steep rise, even if it then levels off. Where the hundredfold dose gave under 45, but over 13.5 and over 22.5 times the usual growth, a dose 1,000 times as long was run too, which counts only if its own rise is steep. All those runs start from the clean face, which a longer dose can poison sooner, so a rise can be missed. The amounts are given up to 400 °C, and not for the further runs. All four functionals put every checked deposition from a halide, a carbonyl or RuO4 too far uphill, by about half of its enthalpy's mean size, so a lack of growth, or etching, may be false even where they agree.", "doubt": "Its outcome depends on steps whose tops weren't found. As the precursor lands, a ligand already lets go of much of its hold on the metal, so its binding includes that, and its first barriers aren't those of the whole molecule. Whether a search finds such a form is partly chance, and can make similar precursors' binding differ by over 2 eV. The precursor's carbon has no sink in the model's main runs, so any that stays shuts the face, and limits the growth by assumption. A lack of deposition by the precursor alone, or a window's upper end, is therefore no sign that it's stable. In the other limit, if its carbon can also become graphite with no barrier, which may be too easy, the precursor alone first goes on depositing at 175 °C in rev-vdW-DF2. Only bare C atoms and chains become graphite, so any other fragments can jam the face, and delay that by over 100 K. At 175 °C in rev-vdW-DF2 the cycles don't settle, but swing, and their mean is given. Such swings need the model's uniform layer, and may not be real. Whether rev-vdW-DF2 has a window rests on which adsorbates are assumed to crowd each other.", "rev-vdW-DF2": {"outcomes": {"50 to 150 °C": "no growth of Rh, with solid RhO2 favoured", "175 to 225 °C": "self-limited growth, with solid RhO2 favoured", "250 to 400 °C": "self-limited growth", "425 to 650 °C": "unlimited growth, with solid C favoured"}, "°C": [100, 150, 200, 250, 300, 350, 400], "Rh in a cycle": [0, 0, 1.3, 1.5, 1.6, 1.9, 2.6], "Rh from the precursor alone, with no sink for its carbon": [0, 0, 0, 0, 0.0053, 0.045, 0.34], "Rh from the precursor alone, if its residues can form solids, and its carbon graphite, with no barrier": [0, 0, 1.4, 2.3, 20, 260, 140000], "atoms a nm² in a cycle with longer doses of Rh(CH2CHCH2)3": {"375 °C": {"times as long": [1, 10, 100], "Rh": [2.2, 3.8, 18]}, "400 °C": {"times as long": [1, 10, 100], "Rh": [2.6, 6.1, 41]}}, "where_the_layer_swings_from_cycle_to_cycle_so_that_the_last_ones'_mean_is_given": "175 °C", "C left in broken ligands by its first dose": [12, 12, 12, 12, 12, 12, 12], "at_150_°C_where_the_cycles_give_no_growth": {"left_on_each_nm2": {"O*": 16, "CCHC*": 3.8, "RhO(CH2CHCH2)*": 0.2}, "most_limiting_step": "Rh(CH2CHCH2)* → Rh* + CH2CHCH2*, in the dose and purge of Rh(CH2CHCH2)3. Its barrier on the bare face is 0.38 eV. Made ten times faster both ways, it raises the growth a few cycles later from 3e-08 to 2.8e-07, the most of 49 tried that pile up no residue. Over the last 20 of 200 more cycles the mean growth is 2.5e-07 with that haste, and 2.6e-08 without. It makes a bare adatom, which real growth may not need."}}, "r²SCAN+rVV10": {"outcomes": {"50 to 200 °C": "no growth of Rh, with solid RhO2 favoured", "225 °C": "self-limited growth, with solid Rh2O3 favoured", "250 to 450 °C": "self-limited growth", "475 to 650 °C": "unlimited growth, with solid C favoured"}, "°C": [100, 150, 200, 250, 300, 350, 400], "Rh in a cycle": [0, 0, 0, 1.4, 1.5, 1.7, 2.1], "Rh from the precursor alone, with no sink for its carbon": [0, 0, 0, 0, 0, 0.01, 0.074], "Rh from the precursor alone, if its residues can form solids, and its carbon graphite, with no barrier": [0, 0, 1.4, 1.6, 7.0, 75, 140000], "C left in broken ligands by its first dose": [12, 12, 12, 12, 12, 12, 12], "at_200_°C_where_the_cycles_give_no_growth": {"left_on_each_nm2": {"O*": 16, "RhO(CH2CHCH2)*": 3.2, "CCHC*": 0.1}, "most_limiting_step": "Rh(CH2CHCH2)* → Rh* + CH2CHCH2*, in the dose and purge of Rh(CH2CHCH2)3. Its barrier on the bare face is 0.34 eV. Made ten times faster both ways, it raises the growth a few cycles later from 1.1e-07 to 8.3e-07, the most of 39 tried that pile up no residue. Over the last 20 of 200 more cycles the mean growth is 1.1e-07 with that haste, and 1.5e-08 without. It makes a bare adatom, which real growth may not need."}}, "optB88-vdW": {"outcomes": {"50 to 175 °C": "no growth of Rh, with solid RhO2 favoured", "200 °C": "self-limited growth, with solid RhO2 favoured", "225 to 300 °C": "self-limited growth", "325 to 650 °C": "unlimited growth, with solid C favoured"}, "°C": [100, 150, 200, 250, 300, 350, 400], "Rh in a cycle": [0, 0, 1.6, 1.7, 2.2, 4.5, 7.8], "Rh from the precursor alone, with no sink for its carbon": [0, 0, 0, 0.029, 0.4, 2.7, 5.5], "Rh from the precursor alone, if its residues can form solids, and its carbon graphite, with no barrier": [0, 0.0058, 1.4, 3.6, 43, 470, 140000], "atoms a nm² in a cycle with longer doses of Rh(CH2CHCH2)3": {"300 °C": {"times as long": [1, 10, 100], "Rh": [2.2, 5.9, 43]}}, "C left in broken ligands by its first dose": [12, 12, 12, 12, 12, 12, 12], "at_175_°C_where_the_cycles_give_no_growth": {"left_on_each_nm2": {"O*": 16, "RhO(CH2CHCH2)*": 3.2}}}, "RPBE": {"outcomes": {"50 to 175 °C": "no growth of Rh, with solid RhO2 favoured", "200 to 550 °C": "self-limited growth", "575 to 650 °C": "etching"}, "°C": [100, 150, 200, 250, 300, 350, 400], "Rh in a cycle": [0, 0, 0.91, 0.63, 0.56, 0.58, 0.54], "Rh from the precursor alone, with no sink for its carbon": [0, 0, 0, 0, 0, 0.011, 0.046], "Rh from the precursor alone, if its residues can form solids, and its carbon graphite, with no barrier": [0, 1.1, 20, 34, 22, 16, 11], "atoms a nm² in a cycle with longer doses of Rh(CH2CHCH2)3": {"400 °C": {"times as long": [1, 10, 100], "Rh": [0.54, 1.6, 5.5]}}, "C left in broken ligands by its first dose": [9.2, 7.8, 5.4, 4.3, 4.0, 3.9, 3.8], "at_175_°C_where_the_cycles_give_no_growth": {"left_on_each_nm2": {"O*": 14, "RhO(CH2CHCH2)*": 3.2}}}, "rev-vdW-DF2, if every adsorbate crowds every other": {"50 to 250 °C": "no growth of Rh, with solid RhO2 favoured", "275 to 450 °C": "self-limited growth, with solid C favoured", "475 to 650 °C": "unlimited growth, with solid C favoured"}}, "one_simulated_cycle": {"about": "Cycle 3 of rev-vdW-DF2's simulation at 325 °C, on each nm². Only the largest amounts are given.", "doses": [{"dose": "Rh(CH2CHCH2)3", "gases_given_off_less_taken_up": {"H2O(g)": 6.2, "H2(g)": 4.6, "CO(g)": 2.0, "Rh(CH2CHCH2)3(g)": -1.7, "CO2(g)": 1.5, "C2H2(g)": 0.18, "CH2CO(g)": 0.0084}, "left_after_its_purge": {"CCHC*": 3.6, "O*": 2.5, "C*": 0.35, "CH*": 0.063}}, {"dose": "O3", "gases_given_off_less_taken_up": {"O2(g)": 23000000, "O3(g)": -16000000, "CO2(g)": 12, "H2O(g)": 1.9, "H2(g)": 0.0066}, "left_after_its_purge": {"O*": 14}}]}, "simulated_window_up_to_400_°C": {"rev-vdW-DF2": "250 to 400 °C", "r²SCAN+rVV10": "250 to 400 °C", "optB88-vdW": "225 to 300 °C", "RPBE": "200 to 400 °C", "agreement": "All have one, and share 250 to 300 °C.", "rev-vdW-DF2, if every adsorbate crowds every other": "none", "rev-vdW-DF2, if the steps whose tops weren't found have no barrier": "175 to 400 °C", "what the precursor's own deposition leaves of each window if its carbon can also become graphite with no barrier": {"rev-vdW-DF2": "none", "r²SCAN+rVV10": "none", "optB88-vdW": "none", "RPBE": "none"}, "caveat": "Within rev-vdW-DF2's window, a long dose of the precursor by itself favours solid C. It might go on decomposing on that solid, which the model can't show, so a real window may end far lower.", "solids_within_a_cycle": "At 325 °C rev-vdW-DF2 favours solid C after Rh(CH2CHCH2)3, by 1.14 eV an atom; and RhO2 after O3, by 1.15 eV an atom. The model keeps such atoms on top, for another dose to remove, so a real film may be less pure, or that solid.", "self-limited growth, without the window's other conditions": {"rev-vdW-DF2": "175 to 400 °C", "r²SCAN+rVV10": "225 to 400 °C", "optB88-vdW": "200 to 300 °C", "RPBE": "200 to 400 °C"}}}